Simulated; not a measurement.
{"formula": "In4Ga3Sn", "space_group": "Pc", "property": "plasma frequency and Fermi velocity", "method": {"name": "r²SCAN", "program": "The DFT code and BoltzTraP2 26.3.1", "known_error": "In our tests on 28 metals, its plasma frequencies missed the measured ones by 13% in the median and were mostly too high, most of all in the magnets Fe and FeSn, at 1.7 and 2.6 times the measured."}, "notes": ["BoltzTraP2 interpolated the bands from 8540 irreducible k-points. The sums over the Fermi surface are at 300 K, without spin–orbit coupling. The plasma frequency is Drude's, unscreened. All electrons are taken to have one mean free path λ, which isn't calculated. Correlations that make electrons heavier are left out.", "The remaining notes are on the crystal's structure and ground state.", "r²SCAN puts grey tin, the reference for Sn, about 0.1 eV per atom too far below white tin, the metal (against the real difference in Mehl et al., arXiv:2010.07168). So a metal's formation energy can be about 0.1 eV too high for each Sn atom, as our fit to measured intermetallics also finds, with a wide scatter. That changes its energy above the hull only where elemental Sn is a competing phase."], "caution": "The crystal's structure or ground state is in some doubt; see the notes after the results.", "values": {"plasma_frequency_eV": 5.14, "rms_fermi_velocity_1e5_m_per_s": 7.67, "resistivity_times_mean_free_path_1e-16_ohm_m2": 15.5, "lowest_plasma_frequency_eV": 4.98, "highest_plasma_frequency_eV": 5.33, "resistivity_times_mean_free_path_along_best_axis_1e-16_ohm_m2": 14.5, "resistivity_times_mean_free_path_along_worst_axis_1e-16_ohm_m2": 16.4}, "structure": {"cell": {"a": 6.521, "b": 6.444, "c": 10.913, "beta": 123.54}, "sites": [["In", "2a", 0, -0.0034, 0], ["In", "2a", -0.018, 0.3459, 0.2055], ["In", "2a", 0.2973, 0.2226, 0.839], ["In", "2a", 0.3057, 0.6031, 0.05], ["Ga", "2a", 0.4953, 0.1889, 0.3954], ["Ga", "2a", 0.508, 0.1893, 0.1593], ["Ga", "2a", 0.786, 0.1258, 0.6832], ["Sn", "2a", 0.7468, 0.45, 0.8724]], "relaxed_in": "r²SCAN", "starting_structure": "a calculated one from the Alexandria database"}, "ground_state": {"method": "r²SCAN", "program": "dft", "energy_above_hull_meV_per_atom": 73, "magnetic_order": "none"}, "notes_on_the_results": {"notes": ["The plasma frequency is 5.33 eV along b, 5.11 at 2° from a and 4.98 at 2° from the normal to the ab plane, with a root mean square of 5.14. On their own k-mesh, these sums have 0.41 states per eV and atom at the Fermi level.", "The resistivity times λ is 14.5 × 10⁻¹⁶ Ω m² along b, 15.8 at 5° from the normal to the bc plane and 16.4 at 5° from c, with a harmonic mean of 15.5.", "The remaining notes are on the crystal's structure and ground state.", "The crystal's relaxation moved far from the starting structure."]}, "run_times": {"this_property": ["r²SCAN single point with band energies, 16 runs (16 atoms, 108 k-points): from 36 s (bands at 164 k-points) to 3.9 min (bands at 1,708 k-points) on 16 vCPUs, summing to 35 min.", "BoltzTraP2, band interpolation and Boltzmann transport, 5 runs (16 atoms): from 4 s (8 bands, 63 irreducible k-points) to 64 s (9 bands, 3,098 irreducible k-points) on 4 vCPUs (AMD EPYC), summing to 89 s.", "BoltzTraP2, band interpolation and Boltzmann transport (16 atoms, 9 bands, 8,540 irreducible k-points): 3.6 min on 32 vCPUs (AMD EPYC).", "Together these used 11 vCPU-hours."]}}